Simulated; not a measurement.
{"formula": "CeZnSbN", "space_group": "P4/nmm", "property": "refractive index and optical absorption", "method": {"name": "r²SCAN with spin–orbit coupling, by independent particles, with the shift that would give HSE06's gap without the coupling, and without excitons, local fields or phonons", "program": "dft"}, "notes": ["Optical spectrum by independent particles, in the DFT code with r²SCAN and spin–orbit coupling, on the structure that r²SCAN relaxed, without excitons, local fields or phonons. Each transition is smeared by 0.1 eV, which limits how well an onset is placed.", "The remaining notes are on the crystal's structure and ground state.", "With spin–orbit coupling a gap in r²SCAN is usually too narrow, so it needn't be nearer the real one than the gap without."], "caution": "Some of these results are doubtful; see the notes after them.", "structure": {"origin_choice": 2, "cell": {"a": 4.111, "c": 9.586}, "sites": [["Ce", "2c", 0.25, 0.25, 0.3901], ["Zn", "2a", 0.75, 0.25, 0], ["Sb", "2c", 0.25, 0.25, 0.8161], ["N", "2b", 0.75, 0.25, 0.5]], "relaxed_in": "r²SCAN", "starting_structure": "a calculated one, made by putting other elements into a structure from the Materials Project or the Crystallography Open Database and relaxing it with the learned potential PET-OMat"}, "values": {"refractive_index_at_589_nm": null, "onset_of_direct_absorption_at_1_per_μm_eV": null}, "ground_state": {"method": "r²SCAN", "program": "dft", "energy_above_hull_meV_per_atom": 0, "magnetic_order": "none"}, "notes_on_the_results": {"notes": ["Since the unshifted direct gap with the coupling is so narrow, none of the figures in these notes is given as a value.", "Every transition is moved up by 0.22 eV, which without the coupling would make the least direct gap 0.35 eV, as in HSE06. The coupling narrows r²SCAN's least direct gap by 0.09 eV, to 0.04 eV, which the shift makes 0.26 eV. It narrows r²SCAN's band gap by 0.09 eV, and the same change turns the 0.35 eV in HSE06 into 0.26 eV.", "Averaged over polarisations, absorption reaches 1 per μm (10⁴ cm⁻¹) at 0.26 eV, which is at the band gap of 0.26 eV, and 10 per μm at 0.63 eV. At 589 nm (2.10 eV) it is 43 per μm.", "The polarisations' onsets lie close together: their spread, from where one reaches 1 per μm to where all do, is 0.07 eV.", "Up to 7 eV, the mean ε₂, smoothed by 0.1 eV, has peaks of 17 at 0.8 eV, 15 at 1.6 eV, 17 at 2.2 eV and 18 at 4.5 eV.", "With the ions held, the mean permittivity is 30.19 in the static limit, for a long-wave index of 5.49 and a birefringence of 0.417. At 589 nm the mean refractive index is 4.09 (3.82 across c and 4.58 along c), with a birefringence of 0.760. That photon's energy lies above the direct gap, so the index there is the real part of a complex one, and can change fast with the wavelength. The mean index doesn't rise from 656 nm to 486, where it is 3.91 and 3.11, so it has no Abbe number.", "Sunlight (AM1.5G) offers 69.0 mA/cm² above the band gap of 0.26 eV, of which a film 500 nm thick on a mirror, with no reflection at its front, absorbs 68.8. With only the radiative loss of a perfect absorber with that gap, the film's efficiency would be 3.4%.", "Without the coupling, by the same functional and shift, absorption would reach 1 per μm at 0.40 eV, which is 0.05 eV above its band gap of 0.35 eV; the spread between polarisations would be 0.10 eV; at 589 nm the absorption would be 41 per μm and the index 4.20; the film's efficiency would be 7.1%.", "The shift exceeds the unshifted direct gap with the coupling, so the strength of the absorption near the edge is uncertain. With the coupling the unshifted direct gap is under 0.15 eV. In this sum one k-point at so narrow a gap stands for its whole cell of the mesh, or is missed, so the absorption near the edge and the permittivity can be out several times over. r²SCAN misplaces the f levels of Ce, so the transitions from or to them are unreliable.", "The remaining notes are on the crystal's structure and ground state.", "In r²SCAN, a gap as narrow as this crystal's is often half the real one, or less.", "Spin–orbit coupling takes the ground state's density of states at the Fermi level from 0.00 to 0.55 per eV per atom."], "on_the_method": {"known_error": "Our tests don't cover a spectrum that fails its checks."}}, "run_times": {"this_property": ["r²SCAN single point (8 atoms, 64 k-points): 9 s on 4 vCPUs (Intel Xeon).", "HSE06 single point with band energies, 4 runs (8 atoms, 147 k-points): from 78 s (bands at 5 k-points) to 3.3 min (bands at 7 k-points) on 16 vCPUs, summing to 8.3 min.", "HSE06 single point (8 atoms, 147 k-points): 42 s on 16 vCPUs (Intel Xeon).", "r²SCAN+SOC single point with band energies (8 atoms, 100 k-points, with a search for the band edges over many further k-points): 8 s on 16 vCPUs (Intel Xeon).", "r²SCAN+SOC ground state and band symmetries (8 atoms, 144 k-points): 42 s on 16 vCPUs (Intel Xeon).", "r²SCAN+SOC single point with independent-particle optics (8 atoms, 216 k-points, 13,824-point k-mesh for the optics, 112 empty bands): 32 min on 32 vCPUs (Intel Xeon).", "r²SCAN single point with independent-particle optics (8 atoms, 216 k-points, 13,824-point k-mesh for the optics, 100 bands): 47 s on 16 vCPUs (AMD EPYC).", "r²SCAN single point with independent-particle optics (8 atoms, 196 k-points, 98-point k-mesh for the optics, 100 bands, k·p interpolation between the k-points): 60 s on 4 vCPUs (Intel Xeon).", "Together these used 20 vCPU-hours."]}}